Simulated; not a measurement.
{"material": "amorphous Si₈₀B₂₀ oxynitride with 72% N", "family": "silicate glasses and oxynitrides", "design": {"base": "Si", "second": "B", "second_percent": 20, "third": null, "third_percent": 0, "fourth": null, "fourth_percent": 0, "nitrogen": 72}, "nominal_atomic_percent": {"B": 8.34, "N": 41.96, "O": 16.32, "Si": 33.37}, "method": "One cell of this glass, which learned potentials quenched from the melt and DFT then relaxed. One cell's values scatter about the glass's. Springs kept the hot anions from pairing. So fast a quench leaves more disorder than a real glass has, and the composition may really crystallise or unmix. VASP then calculated the cells in r²SCAN+rVV10 at one k-point, without spin. A cell counts as relaxed if no force is over 0.15 eV/Å. A learned potential proposes how the ions follow a strain or a field, and directions in which it slides are pinned. That can leave one cell's modulus a fifth too high. The moduli are Voigt's averages, an upper bound. Neighbours are counted within 1.32 times the cation's usual distance to its three nearest anions, and their means are over the cations. The mean bond length averages each kind of bond's median. The formation energy is from the elements' crystals and molecules, whose runs had their own cutoff and k-meshes, with no correction. The electrons' responses are plain r²SCAN's. The spectrum is of independent electrons on a finer mesh, with the empty bands raised by HSE06's shift. Tauc's line is fitted where α is 30,000 to 200,000 per cm, and no gap is given where it ends well below the cells' lowest transitions. The index is at 633 nm, from ε∞ in a finite field, with that spectrum's dispersion.", "check_against_measurements": {"summary": "Against measurements on dense films and bulk glasses of oxides and oxynitrides, this method's mean error, and its root-mean-square error in a change, were: density 1% low and 5% (45 cases); Young's modulus 18% low and 21% (29 cases); index 1% high and 3% (34 cases); dielectric constant κ 3% low and 37% (76 cases); Tauc gap 13% low and 23% (31 cases, and 1 with no value). Over amorphous materials of all sorts, they were 1% high and 2% for 50 bond lengths, and 1% high and 13% for 53 coordination numbers. No formation energy or thermal conductivity was compared.", "properties": {"density": {"bar": "met", "least_change_taken_as_resolved": "12%"}, "Young's modulus": {"bar": "missed, with an error in a change of 21% (23% among films), against a bar of 11% and 64% for predicting no change", "least_change_taken_as_resolved": "26%"}, "refractive index": {"bar": "missed, with an error in a change of 4.1% among films, against a bar of 3.5% and 19% for predicting no change", "least_change_taken_as_resolved": "7%"}, "dielectric constant κ": {"bar": "missed, with an error in a change of 37% (45% among films), against a bar of 15% and 90% for predicting no change", "least_change_taken_as_resolved": "57%"}, "Tauc gap": {"bar": "missed, with an error in a change of 23%, against a bar of 9% and 39% for predicting no change", "least_change_taken_as_resolved": "26%"}, "mean bond length": {"bar": "missed, with an error in a change of 2.7% among films, against a bar of 2% and 22% for predicting no change", "least_change_taken_as_resolved": "4%"}, "mean coordination number": {"bar": "missed, with an error in a change of 13% (15% among films), against a bar of 10% and 69% for predicting no change", "least_change_taken_as_resolved": "17%"}}}, "atoms_in_the_cell": {"B": 9, "N": 43, "O": 17, "Si": 34}, "density_g_per_cm3": 2.808, "youngs_modulus_gpa": 183.162, "mean_coordination": 3.791, "mean_bond_length_angstrom": 1.668, "formation_energy_ev_per_atom": -1.429, "bulk_modulus_gpa": 128.131, "shear_modulus_gpa": 72.582, "failures": [], "structure_from_the_learned_potential": {"cubic_cell_side_angstrom": 10.442, "positions_angstrom": {"B": [[6.979, 4.693, 1.508], [5.833, 2.422, 2.189], [9.697, 1.734, 9.63], [4.225, 1.704, 5.919], [9.556, 4.703, 4.131], [10.423, 9.681, 5.672], [7.156, 0.542, 2.844], [0.731, 8.355, 2.564], [6.195, 9.424, 1.148]], "N": [[4.762, 9.561, 1.254], [10.225, 1.62, 2.398], [1.266, 2.701, 6.9], [0.26, 4.559, 0.632], [4.308, 6.979, 2.186], [5.783, 7.356, 7.667], [1.093, 9.01, 9.665], [6.169, 3.594, 5.509], [10.075, 0.552, 6.109], [4.146, 8.724, 6.502], [8.213, 10.298, 3.561], [2.668, 3.888, 9.027], [8.974, 3.249, 6.702], [7.946, 5.297, 0.521], [2.051, 7.318, 7.399], [8.797, 2.623, 10.191], [6.774, 5.632, 2.615], [6.625, 1.755, 3.325], [6.423, 8.041, 0.615], [4.5, 1.771, 1.99], [1.881, 5.602, 2.564], [3.381, 4.668, 6.42], [1.726, 6.344, 10.023], [3.841, 8.058, 9.566], [2.2, 0.336, 1.782], [6.362, 3.47, 1.491], [0.267, 9.552, 3.173], [2.078, 2.813, 2.58], [8.437, 5.155, 4.932], [9.597, 5.514, 2.962], [1.501, 9.592, 5.48], [2.12, 8.312, 2.92], [7.432, 1.16, 6.296], [3.833, 1.973, 7.269], [4.138, 4.772, 3.53], [0.65, 1.418, 10.121], [5.456, 6.518, 4.875], [0.088, 7.543, 1.567], [5.22, 0.81, 5.558], [5.49, 10.267, 8.209], [6.754, 8.991, 5.746], [3.298, 0.603, 9.832], [3.826, 2.581, 4.812]], "O": [[6.957, 0.048, 1.546], [5.017, 2.53, 9.506], [2.558, 6.949, 5.016], [0.067, 4.496, 8.562], [1.79, 0.283, 7.732], [8.952, 7.723, 9.889], [5.177, 5.132, 9.259], [9.498, 8.707, 5.495], [7.222, 5.151, 7.477], [9.466, 9.885, 0.908], [7.95, 7.712, 3.71], [1.41, 1.464, 4.627], [10.342, 3.612, 4.365], [3.694, 4.265, 0.884], [3.381, 0.163, 3.924], [9.34, 1.061, 8.459], [0.723, 5.235, 6.237]], "Si": [[4.459, 1.196, 8.704], [8.088, 6.134, 3.539], [5.298, 6.055, 3.269], [3.477, 1.713, 3.375], [4.754, 8.627, 8.194], [3.769, 0.47, 1.068], [1.127, 1.565, 1.316], [1.289, 4.828, 9.648], [2.969, 4.316, 2.319], [7.638, 4.297, 6.17], [10.149, 8.544, 0.215], [4.631, 7.939, 0.739], [2.144, 7.64, 9.154], [5.561, 7.731, 5.98], [4.224, 3.944, 9.825], [6.235, 10.406, 6.598], [8.927, 1.515, 6.947], [9.123, 4.126, 0.161], [6.361, 6.031, 8.532], [0.373, 5.856, 1.776], [2.195, 5.923, 6.352], [7.568, 6.925, 10.28], [6.439, 1.931, 5.042], [1.252, 1.018, 6.323], [0.66, 2.456, 3.601], [2.541, 8.396, 6.139], [2.844, 6.867, 3.14], [8.097, 8.984, 4.681], [1.952, 9.924, 3.501], [2.775, 3.32, 7.414], [9.524, 0.014, 2.459], [0.079, 3.92, 7.019], [4.489, 4.165, 5.121], [1.655, 0.201, 9.347]]}}, "structure_relaxed_by_dft": {"cubic_cell_side_angstrom": 10.445, "positions_angstrom": {"B": [[7.01, 4.667, 1.444], [5.835, 2.412, 2.176], [9.703, 1.704, 9.667], [4.204, 1.694, 5.901], [9.552, 4.697, 4.154], [10.423, 9.677, 5.682], [7.169, 0.554, 2.839], [0.757, 8.344, 2.552], [6.2, 9.461, 1.125]], "N": [[4.771, 9.571, 1.229], [10.229, 1.626, 2.419], [1.216, 2.705, 6.979], [0.281, 4.574, 0.642], [4.325, 6.967, 2.146], [5.8, 7.353, 7.674], [1.097, 9.018, 9.682], [6.149, 3.596, 5.527], [10.065, 0.536, 6.147], [4.17, 8.678, 6.479], [8.216, 10.296, 3.549], [2.649, 3.894, 9.03], [8.942, 3.238, 6.724], [7.952, 5.285, 0.376], [2.054, 7.361, 7.4], [8.847, 2.614, 10.287], [6.807, 5.622, 2.544], [6.637, 1.776, 3.318], [6.437, 8.046, 0.579], [4.496, 1.783, 1.976], [1.88, 5.592, 2.576], [3.351, 4.672, 6.419], [1.757, 6.352, 9.975], [3.844, 8.069, 9.544], [2.209, 0.329, 1.783], [6.408, 3.431, 1.451], [0.288, 9.545, 3.144], [2.077, 2.804, 2.597], [8.424, 5.156, 4.951], [9.585, 5.504, 2.977], [1.502, 9.601, 5.475], [2.146, 8.29, 2.93], [7.419, 1.169, 6.294], [3.812, 1.973, 7.258], [4.141, 4.798, 3.529], [0.656, 1.414, 10.136], [5.504, 6.507, 4.849], [0.106, 7.525, 1.55], [5.206, 0.801, 5.547], [5.484, 10.278, 8.196], [6.778, 8.987, 5.745], [3.3, 0.621, 9.824], [3.836, 2.588, 4.799]], "O": [[6.962, 0.072, 1.533], [5.016, 2.555, 9.482], [2.545, 6.931, 5.033], [10.353, 4.454, 8.718], [1.787, 0.27, 7.737], [8.97, 7.733, 9.855], [5.158, 5.166, 9.304], [9.514, 8.695, 5.464], [7.226, 5.115, 7.524], [9.467, 9.883, 0.902], [7.945, 7.704, 3.687], [1.408, 1.506, 4.688], [10.38, 3.642, 4.413], [3.696, 4.257, 0.891], [3.369, 0.167, 3.931], [9.281, 1.075, 8.497], [0.695, 5.257, 6.432]], "Si": [[4.459, 1.203, 8.685], [8.084, 6.123, 3.543], [5.324, 6.054, 3.231], [3.471, 1.716, 3.371], [4.762, 8.648, 8.184], [3.768, 0.48, 1.059], [1.13, 1.56, 1.338], [1.32, 4.826, 9.694], [2.966, 4.308, 2.33], [7.618, 4.284, 6.177], [10.161, 8.548, 0.218], [4.635, 7.95, 0.723], [2.148, 7.687, 9.138], [5.605, 7.726, 5.952], [4.207, 3.945, 9.833], [6.237, 10.409, 6.582], [8.909, 1.495, 6.959], [9.238, 4.182, 10.322], [6.323, 5.999, 8.52], [0.358, 5.839, 1.827], [2.181, 5.94, 6.397], [7.596, 6.969, 10.299], [6.418, 1.936, 5.038], [1.234, 1.024, 6.346], [0.661, 2.464, 3.63], [2.54, 8.401, 6.115], [2.871, 6.841, 3.146], [8.109, 8.979, 4.66], [1.96, 9.896, 3.506], [2.755, 3.317, 7.407], [9.539, 0.014, 2.459], [0.019, 3.901, 7.087], [4.482, 4.17, 5.122], [1.662, 0.202, 9.358]]}}, "run_times": ["melt and quench on the learned potential PET-MAD-S 1.6 (with VASP's single points, to correct its pressure), 6 runs (98 to 103 atoms): 6,531 to 7,453 s each on 4 vCPUs (AMD EPYC).", "r²SCAN+rVV10 relaxation in VASP, 6 runs (98 to 103 atoms): 173 to 989 s each on 16 vCPUs (AMD EPYC, Intel Xeon).", "r²SCAN response to a field in VASP, 4 runs (98 to 103 atoms): 628 to 1,285 s each on 16 vCPUs (AMD EPYC).", "r²SCAN+rVV10 force constants in VASP, 4 runs (98 to 103 atoms): 352 to 701 s each on 16 vCPUs (AMD EPYC, Intel Xeon).", "r²SCAN+rVV10 elastic constants in VASP, 6 runs (98 to 103 atoms): 517 to 2,594 s each on 16 vCPUs (AMD EPYC, Intel Xeon).", "HSE06 levels in VASP, 4 runs (98 to 103 atoms): 84 to 173 s each on 16 vCPUs (AMD EPYC, Intel Xeon).", "r²SCAN optical spectrum in VASP, 4 runs (98 to 103 atoms): 356 to 730 s each on 16 vCPUs (AMD EPYC, Intel Xeon)."]}